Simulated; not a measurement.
{"formula": "Ta4Co5As5", "space_group": "I-4", "property": "point defect", "of": {"defect": "Ta vacancy"}, "method": {"name": "HSE06 supercell at one k-point, with the atoms held where r²SCAN left them after a search in PBEsol, and corrected for its size", "program": "VASP 6.6.1, with our DFT code for the band gap and the permittivities, and pydefect 0.10.1 for the correction"}, "notes": ["Each charge's spin was chosen at a k-point that splits degenerate levels, and in PBEsol unless another came close there, so a higher one may be the true one.", "HSE06 may make the gap of a non-magnetic compound of Co far too wide, as it does pyrite's by over 1 eV, so levels may lie nearer one edge or both than is given.", "The remaining notes are on the crystal's structure and ground state.", "The gap in r²SCAN is typically 20 to 30% too narrow, by our tests."], "caution": "Some of these results are doubtful; see the notes after them.", "structure": {"cell": {"a": 8.854, "c": 5.656}, "sites": [["Ta", "8g", 0.0979, 0.2003, 0.2517], ["Co", "2a", 0, 0, 0], ["Co", "8g", 0.1061, 0.7095, 0.4876], ["As", "2c", 0, 0.5, 0.25], ["As", "8g", 0.0946, 0.2124, 0.7512]], "relaxed_in": "r²SCAN", "starting_structure": "a calculated one from the Open Quantum Materials Database"}, "values": {"host_band_gap_eV": 1.89, "stable_charges": null, "transition_levels": [{"charges": "+2/-1", "above_valence_band_eV": null, "below_conduction_band_eV": null}, {"charges": "-1/-2", "above_valence_band_eV": null, "below_conduction_band_eV": null}]}, "ground_state": {"method": "r²SCAN", "program": "our DFT code", "energy_above_hull_meV_per_atom": 0, "magnetic_order": "none"}, "notes_on_the_results": {"notes": ["Charges from +3 to −3 were calculated, in a supercell of 56 atoms whose images lie 10.5 Å apart. There, at one mean-value k-point, away from Γ, VASP relaxed 19 defect structures with PBEsol, and then, with r²SCAN, the best at each charge that the defect held. A relaxation stops, often at its first step in the second functional, once it is predicted to gain under 4 meV more in the first or 8 meV in the second, and that gain is counted. One that runs out of steps may have up to 50 meV left. The size correction (after Kumagai and Oba) uses a static permittivity of 25.", "VASP then ran HSE06 on six of the defect's structures and on the perfect cell, with the atoms held. Those are the states that were stable in r²SCAN or might become so, and the hybrid hasn't tested any other charge. The valence-band top is the perfect cell's highest level, moved by r²SCAN's step from its k-point to the true top, and the gap of 1.9 eV is HSE06's by our DFT code. These values leave out spin–orbit coupling, which narrows the ground state's gap by 0.02 eV.", "The study in r²SCAN has these doubts. The closed shell at a charge of +1 came out unstable beside a stable open one, from whose structure it wasn't started. So a lower form or spin of it may have been missed, and its energy and levels aren't settled. That charge may be the lowest in mid-gap, so the energy there isn't settled. A separate search, for the crystal's doping limits, found this defect lower, with a formation energy at the valence-band top of −0.46 eV at a charge of +3. So which charges are stable isn't settled, nor is any level or energy that this undercuts. Whether a charge more positive than 0 is stable isn't known, since that turns on an energy that this method can't give. The hybrid ran only on its structures, so a level beside a charge of +3 and +1 isn't settled here either.", "As the Fermi level rises through the gap, the defect's charge seems to go from +2 to −1, then −2. (+2/−1) isn't settled: at a charge of +1, a further electron may well be held like the one before it, but this method can't show by how much. Whatever that state's energy, the charges +2 and 0 cross 1.23 eV above the valence-band top and 0.65 eV below the conduction-band bottom. The charge of −1 may not be stable at all, since the state at a charge of +1 may lie lower. (−1/−2) isn't settled, and came out 1.37 eV above the valence-band top and 0.52 eV below the conduction-band bottom.", "Counting from the valence-band top, the study from r²SCAN's energies, in the same gap, has (+2/−1) unsettled at 0.79 eV; (−1/−2) at 1.13 eV; (−2/−3) at 1.64 eV. Not all of that study's levels are settled.", "At a charge of +2, with one unpaired electron and 84% of the atoms' spin on seven Co, its 4 nearest Co (at first 2.38 to 2.43 Å away) move by under 0.05 Å on average, and its 6 nearest As (at first 2.79 to 2.90 Å away) move by under 0.05 Å on average. At a charge of −1, with four unpaired electrons and 81% of the atoms' spin on four Co, its 4 nearest Co (at first 2.38 to 2.43 Å away) move by under 0.05 Å on average, and its 6 nearest As (at first 2.79 to 2.90 Å away) move by under 0.05 Å on average. At a charge of −2, with three unpaired electrons and 78% of the atoms' spin on three Co, its 4 nearest Co (at first 2.38 to 2.43 Å away) move about 0.05 Å outwards, and its 6 nearest As (at first 2.79 to 2.90 Å away) move about 0.05 Å inwards.", "At a charge of 0, HSE06 leaves a force of 2.5 eV/Å, net of any in the perfect cell, on an atom of a localised state that misses being stable by 0.48 eV, so that state might gain up to some tenths of an eV by relaxing.", "At a charge of +2 the host's own atoms have taken moments in the hybrid, which the runs without spin lack. That can make it far too stable, so these levels and energies can't be trusted.", "These further numbers aren't settled. By HSE06's own states, at +2, +1, 0, −1, −2 and −3, (+2/−1) lies 0.90 eV below the conduction-band bottom, and (+2/+1) lies 1.87 eV inside the conduction band."], "on_the_method": {"known_error": "This sort of defect wasn't checked systematically, but donors' levels deeper than 0.1 eV were 0.3 eV from measured ones on average, and anion vacancies' 0.5 eV."}}, "run_times": {"this_property": ["Our DFT code, r²SCAN single point (14 atoms, 45 k-points): 15 s on 4 vCPUs (AMD EPYC).", "Our DFT code, HSE06 single point with band energies (14 atoms, 81 k-points, bands at 7 k-points): 3.9 min on 16 vCPUs (AMD EPYC).", "Our DFT code, r²SCAN single point with band energies (14 atoms, 5×5×5 k-mesh, bands at 4 k-points): 26 s on 4 vCPUs (AMD EPYC).", "Our DFT code, r²SCAN DFPT Γ-point phonons, permittivity and Born charges with their ground state (14 atoms, 96 k-points, further k-points of its own for the field's response): 77 s on 16 vCPUs (AMD EPYC).", "pydefect, finite-size charge corrections, 27 runs: 2 to 4 s each on 4 vCPUs (AMD EPYC), summing to 78 s.", "Its runs, timed or not, include those on the perfect crystal, and the semilocal search for the defect's structures."]}}